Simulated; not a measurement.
{"material": "amorphous Mn₃₅Co₃₁B₂₀P₁₄", "nominal_atomic_percent": {"B": 20.0, "Co": 31.0, "Mn": 35.0, "P": 14.0}, "how_its_cells_were_made": "The learned potential PET-OMat-S 1.0 cooled 4 melts of about 100 atoms (starting temperature 2300 to 2600 K) at 63 to 71 K/ps, with its pressure corrected to DFT's, to 45% of their starting temperature, and then to 300 K in a few ps. VASP, in r²SCAN at one k-point, with collinear spin from a ferromagnetic start, then relaxed each glass's atoms and volume at 0 K. So fast a quench leaves more disorder than a real glass has, and the composition may really crystallise or unmix.", "cell": "Number 2 of 4. One cell's values scatter about the glass's.", "atoms_in_the_cell": {"B": 20, "Co": 31, "Mn": 35, "P": 14}, "structure": {"method": "A learned potential's quench, relaxed in r²SCAN by VASP.", "cubic_cell_side_angstrom": 10.295, "positions_angstrom": {"B": [[7.1, 10.06, 8.33], [4.51, 6.04, 6.08], [1.93, 8.02, 8.02], [5.05, 4.76, 0.52], [6.26, 7.67, 10.21], [4.14, 2.59, 7.22], [4.68, 6.04, 2.88], [2.49, 6.27, 0.39], [5.55, 1.77, 10.11], [7.34, 0.94, 3.56], [4.16, 4.68, 3.86], [4.35, 9.77, 6.49], [1.53, 2.31, 8.58], [6.74, 7.97, 4.41], [2.7, 2.65, 5.54], [3.88, 5.2, 7.86], [5.22, 7.56, 3.58], [7.3, 4.12, 8.33], [2.74, 5.56, 6.47], [9.72, 0.55, 3.26]], "Co": [[6.91, 5.75, 9.69], [10.15, 8.83, 2.82], [0.74, 5.32, 0.4], [3.6, 7.2, 7.34], [1.16, 6.96, 6.25], [4.34, 1.39, 5.57], [1.91, 6.03, 8.53], [4.34, 2.9, 0.99], [6.24, 9.22, 2.75], [6.35, 1.63, 1.85], [6.15, 3.05, 6.88], [3.11, 4.51, 9.86], [4.23, 4.11, 5.78], [7.47, 7.67, 6.24], [0.23, 0.78, 1.4], [2.24, 8.11, 10.16], [7.33, 1.82, 8.92], [8.32, 9.63, 4.36], [9.59, 4.19, 4.01], [5.62, 4.25, 2.5], [8.27, 0.1, 1.86], [5.15, 7.92, 5.68], [3.21, 9.52, 8.2], [8.99, 10.06, 9.6], [1.7, 6.94, 2.23], [2.5, 3.71, 7.41], [5.23, 3.8, 8.88], [5.91, 5.78, 4.57], [2.6, 8.97, 5.91], [8.96, 3.86, 9.61], [0.67, 9.48, 7.43]], "Mn": [[7.9, 4.47, 5.87], [3.07, 4.92, 2.01], [3.44, 1.96, 9.36], [0.89, 2.26, 3.47], [9.07, 5.67, 7.85], [4.31, 0.34, 1.58], [1.96, 4.52, 4.61], [5.51, 8.6, 8.04], [8.24, 8.09, 0.77], [5.26, 0.91, 7.98], [0.58, 10.22, 5.07], [9.39, 7.04, 4.69], [6.38, 10.18, 5.71], [4.15, 7.77, 1.68], [1.05, 2.9, 0.41], [1.42, 0.25, 9.55], [7.81, 7.94, 8.64], [2.11, 9.48, 2.11], [4.05, 9.33, 4.09], [6.44, 9.91, 0.05], [4.49, 6.51, 9.59], [3.31, 6.68, 4.44], [2.4, 1.08, 7.03], [9.83, 1.78, 8.39], [0.54, 2.83, 6.14], [0.1, 7.61, 9.09], [3.69, 2.62, 3.47], [9.34, 6.11, 2.23], [6.48, 6.44, 1.8], [8.67, 10.1, 6.94], [6.84, 3.51, 0.46], [6.31, 2.9, 4.38], [8.89, 1.68, 4.86], [6.13, 5.82, 7.38], [8.54, 2.57, 2.5]], "P": [[9.02, 6.09, 10.22], [0.68, 4.17, 8.72], [4.07, 9.31, 10.08], [1.4, 8.05, 4.21], [9.5, 7.92, 6.91], [0.25, 8.93, 0.69], [8.14, 8.0, 2.94], [8.05, 2.09, 6.85], [2.42, 1.58, 1.68], [5.33, 0.87, 3.65], [0.78, 4.55, 2.46], [7.61, 4.82, 3.33], [10.24, 5.12, 5.85], [8.79, 1.81, 0.32]]}}, "density": {"method": "The volume that VASP's r²SCAN gave after the learned potential's quench.", "known_error": "Against 31 measured amorphous metals it was 3% high on average, and its root-mean-square error in a change was 9%.", "g_per_cm3": 6.7}}